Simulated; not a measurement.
{"material": "amorphous B₀.₆Ti₀.₄O₁.₄₆N₀.₁₆ on InP", "family": "amorphous insulators on silicon, germanium and other cubic channels", "design": {"channel": "InP", "host": "B", "guest": "Ti", "share": 0.4, "nitrogen": 0.1}, "what": "one periodic stack of amorphous B₀.₆Ti₀.₄O₁.₄₆N₀.₁₆ and InP(001), with two interfaces", "formula": "In48Ti26B39N11O106P40", "method": "A stack is periodic, with two abrupt interfaces on InP(001), and has no native oxide, interlayer, hydrogen or fixed charge. Both of the channel's faces end in In. The insulator has just enough extra anions to take the electrons of the faces' cut bonds. The insulator was melted and quenched between the faces by the learned potential PET-MAD, with every mass set to 25 u, under restraints that keep the channel whole, its back bonds free of anions, the anions apart and the film unpolarised. Then r²SCAN relaxed it for up to about eight steps at one k-point, with the channel's inner planes held, and lined up the two sides by the potentials at their atoms. The insulator's edges are medians over 6 cells of the glass alone, which PET-MAD quenched and r²SCAN relaxed. They are from PBE0 with 1/ε∞ of exact exchange, in one snapshot of PET-MAD's zero-point and 300 K vibrations. The channel's edges are HSE06's at r²SCAN's lattice, with the valence edge raised as spin–orbit coupling raises r²SCAN's. The code is our DFT code, but for the channel's lattice and spin–orbit shift and the glass's ε∞, which are VASP's.", "check_against_measurements": {"summary": "This method failed its check, against internal photoemission from one group on 12 channels and photoemission from seven groups on silicon. Between channels, a change in the insulator's conduction edge over the channel's valence edge was 0.68 eV off (root mean square), where 0.5 was allowed and predicting no change gives 0.70. A change of insulator was 0.69 eV off for electrons, against 0.64, and 0.87 for holes, against 0.92. Without silica, both were about twice as far off as predicting no change. Against internal photoemission, the conduction edges of insulators other than silica lay 0.5 eV too low on silicon, on average, and 0.5 eV too high on germanium. Barriers for holes were 0.7 eV too high on average, and Al₂O₃'s and HfO₂'s on silicon 0.9 to 2.3 eV too high. Nine of the alloy channels weren't compared, SiGe among them. The channel's gap, which the barrier for electrons subtracts, is unchecked, as are the density, the permittivity and the bonds.", "properties": {}}, "caveats": ["The potential feels no long-range field, and it sets where the ions near the interface end up, and so the interface's dipole. Melting eight pairs again in r²SCAN moved their mean barriers by up to 0.7 eV, and the standard errors leave that out.", "A stack has a gap if r²SCAN gives it over 0.3 eV at its one k-point. The others are averaged in, and the mean is unsound if they are the majority.", "By our own rule, a cell is partly crystallised if its cations' strongest Bragg peak is over half a perfect crystal's. Glassy ones have 0.15 to 0.4 of it, and some lie between.", "The hybrid's gaps of these glasses can miss those of real films by about 2 eV either way. Silica's is 9.9 eV against a measured 8.9 (Afanas'ev and Stesmans, 2000)."], "this_stack": {"electron_barrier_ev": 2.242, "hole_barrier_ev": 1.931, "r2scan_gap_at_one_k_point_ev": 1.21}, "mean_of_all_stacks": {"electron_barrier_ev": 1.937, "hole_barrier_ev": 2.234, "percent_with_a_gap": 90.0}, "partly_crystallised": false, "strongest_bragg_peak_of_the_cations": 0.129, "mean_atom_of_the_channel_faces": {"bonds_to_insulator_anions": 2.688, "bonds_to_insulator_cations": 0.125, "bonds_along_the_face": 0.0, "share_with_under_four_bonds": 0.0}, "largest_force_left_ev_angstrom": 0.095, "quench_ps": 14.7, "structure_from_learned_potential": {"lattice_angstrom": [[11.81, 0.0, 0.0], [0.0, 11.81, 0.0], [0.0, 0.0, 34.425]], "sites_fractional": [["In", 0.9966, 0.9935, 0.4258], ["In", 0.251, 0.2301, 0.4311], ["In", 0.0023, 0.4981, 0.4204], ["In", 0.2454, 0.7539, 0.4374], ["In", 0.4668, 0.9898, 0.4197], ["In", 0.747, 0.2514, 0.4292], ["In", 0.468, 0.4943, 0.4182], ["In", 0.746, 0.7768, 0.4321], ["P", 0.1326, 0.3637, 0.3862], ["P", 0.3664, 0.1301, 0.379], ["P", 0.1191, 0.86, 0.3858], ["P", 0.3587, 0.6365, 0.383], ["P", 0.6198, 0.372, 0.3868], ["P", 0.8664, 0.1211, 0.3867], ["P", 0.6152, 0.8708, 0.3832], ["P", 0.8617, 0.6308, 0.3893], ["In", 0.9982, 0.2458, 0.3437], ["In", 0.2396, 0.9914, 0.3431], ["In", 0.9935, 0.7452, 0.3429], ["In", 0.2469, 0.4967, 0.3421], ["In", 0.5005, 0.2495, 0.3412], ["In", 0.7452, 0.9961, 0.3425], ["In", 0.4956, 0.7443, 0.3408], ["In", 0.7471, 0.4993, 0.344], ["P", 0.125, 0.125, 0.3002], ["P", 0.375, 0.375, 0.3002], ["P", 0.125, 0.625, 0.3002], ["P", 0.375, 0.875, 0.3002], ["P", 0.625, 0.125, 0.3002], ["P", 0.875, 0.375, 0.3002], ["P", 0.625, 0.625, 0.3002], ["P", 0.875, 0.875, 0.3002], ["In", 0.0, 0.0, 0.2573], ["In", 0.25, 0.25, 0.2573], ["In", 0.0, 0.5, 0.2573], ["In", 0.25, 0.75, 0.2573], ["In", 0.5, 0.0, 0.2573], ["In", 0.75, 0.25, 0.2573], ["In", 0.5, 0.5, 0.2573], ["In", 0.75, 0.75, 0.2573], ["P", 0.125, 0.375, 0.2144], ["P", 0.375, 0.125, 0.2144], ["P", 0.125, 0.875, 0.2144], ["P", 0.375, 0.625, 0.2144], ["P", 0.625, 0.375, 0.2144], ["P", 0.875, 0.125, 0.2144], ["P", 0.625, 0.875, 0.2144], ["P", 0.875, 0.625, 0.2144], ["In", 0.0, 0.25, 0.1715], ["In", 0.25, 0.0, 0.1715], ["In", 0.0, 0.75, 0.1715], ["In", 0.25, 0.5, 0.1715], ["In", 0.5, 0.25, 0.1715], ["In", 0.75, 0.0, 0.1715], ["In", 0.5, 0.75, 0.1715], ["In", 0.75, 0.5, 0.1715], ["P", 0.125, 0.125, 0.1286], ["P", 0.375, 0.375, 0.1286], ["P", 0.125, 0.625, 0.1286], ["P", 0.375, 0.875, 0.1286], ["P", 0.625, 0.125, 0.1286], ["P", 0.875, 0.375, 0.1286], ["P", 0.625, 0.625, 0.1286], ["P", 0.875, 0.875, 0.1286], ["In", 0.9956, 0.0018, 0.0885], ["In", 0.2456, 0.2552, 0.0866], ["In", 0.9997, 0.4984, 0.0869], ["In", 0.2511, 0.75, 0.0871], ["In", 0.5069, 0.994, 0.0853], ["In", 0.749, 0.2528, 0.0873], ["In", 0.5003, 0.5029, 0.0869], ["In", 0.7444, 0.7562, 0.0839], ["P", 0.1196, 0.3748, 0.0423], ["P", 0.3769, 0.128, 0.0471], ["P", 0.1195, 0.8781, 0.0475], ["P", 0.3758, 0.625, 0.0453], ["P", 0.6376, 0.3886, 0.0448], ["P", 0.8738, 0.1262, 0.047], ["P", 0.6334, 0.8862, 0.0364], ["P", 0.8786, 0.6273, 0.045], ["In", 0.9924, 0.2428, 0.0012], ["In", 0.2383, 0.0143, 0.0084], ["In", 0.0307, 0.7269, 0.0054], ["In", 0.2512, 0.498, 0.0015], ["In", 0.5088, 0.2564, 0.0114], ["In", 0.7776, 0.028, 0.9907], ["In", 0.4774, 0.7744, 0.0044], ["In", 0.7642, 0.5073, 0.9992], ["O", 0.9166, 0.6739, 0.8049], ["O", 0.8867, 0.0304, 0.7998], ["Ti", 0.8562, 0.6918, 0.8534], ["O", 0.2861, 0.2828, 0.5653], ["N", 0.964, 0.7419, 0.8889], ["B", 0.1505, 0.5518, 0.5581], ["Ti", 0.7381, 0.0639, 0.8093], ["O", 0.1167, 0.0651, 0.5165], ["O", 0.2616, 0.0322, 0.7391], ["B", 0.3088, 0.4137, 0.8658], ["O", 0.2941, 0.1809, 0.9362], ["O", 0.4922, 0.8163, 0.5209], ["Ti", 0.2664, 0.335, 0.7399], ["B", 0.5412, 0.2224, 0.6952], ["Ti", 0.9027, 0.194, 0.6124], ["O", 0.1454, 0.645, 0.5816], ["B", 0.6051, 0.1752, 0.9465], ["Ti", 0.2269, 0.9951, 0.4839], ["O", 0.6776, 0.9762, 0.7712], ["Ti", 0.6043, 0.8627, 0.8581], ["O", 0.8853, 0.3698, 0.4412], ["O", 0.0482, 0.6645, 0.7531], ["O", 0.5159, 0.8493, 0.8155], ["O", 0.9884, 0.6897, 0.5246], ["O", 0.1627, 0.4421, 0.7481], ["O", 0.681, 0.5676, 0.9511], ["B", 0.0116, 0.1006, 0.51], ["B", 0.0478, 0.9199, 0.6801], ["B", 0.9079, 0.5679, 0.674], ["O", 0.2967, 0.981, 0.8875], ["B", 0.8093, 0.4946, 0.5569], ["O", 0.5695, 0.5845, 0.8049], ["Ti", 0.407, 0.607, 0.6955], ["O", 0.6924, 0.2087, 0.8002], ["B", 0.717, 0.1304, 0.6971], ["N", 0.7655, 0.6069, 0.5602], ["O", 0.1996, 0.3959, 0.9487], ["N", 0.091, 0.859, 0.5715], ["B", 0.4134, 0.7837, 0.5479], ["B", 0.1237, 0.5416, 0.4844], ["N", 0.9635, 0.9698, 0.7059], ["B", 0.1769, 0.1659, 0.9408], ["O", 0.3129, 0.7287, 0.5374], ["O", 0.8262, 0.1211, 0.7096], ["O", 0.1373, 0.1367, 0.9775], ["O", 0.3292, 0.8773, 0.9854], ["O", 0.3278, 0.1403, 0.4759], ["Ti", 0.6972, 0.5012, 0.9045], ["O", 0.7468, 0.876, 0.6854], ["O", 0.3567, 0.3968, 0.8298], ["O", 0.6176, 0.392, 0.8096], ["O", 0.8467, 0.4529, 0.5218], ["B", 0.6285, 0.0014, 0.4816], ["O", 0.4093, 0.3883, 0.5248], ["O", 0.6058, 0.9014, 0.6367], ["B", 0.372, 0.1127, 0.5121], ["B", 0.2749, 0.8707, 0.8765], ["N", 0.9141, 0.0297, 0.5011], ["O", 0.7301, 0.7791, 0.8537], ["O", 0.4551, 0.4992, 0.66], ["O", 0.9582, 0.9918, 0.8992], ["N", 0.1814, 0.3029, 0.6428], ["B", 0.652, 0.2905, 0.8243], ["O", 0.6432, 0.2684, 0.8636], ["O", 0.3246, 0.2061, 0.8468], ["O", 0.3733, 0.3942, 0.7092], ["Ti", 0.3664, 0.3212, 0.9397], ["O", 0.1934, 0.4197, 0.8681], ["B", 0.5593, 0.6263, 0.7679], ["O", 0.3347, 0.9105, 0.4473], ["B", 0.1476, 0.9248, 0.824], ["Ti", 0.5751, 0.8625, 0.7668], ["N", 0.1927, 0.5765, 0.5178], ["N", 0.3146, 0.781, 0.9014], ["O", 0.9584, 0.3322, 0.915], ["O", 0.0838, 0.8887, 0.7938], ["O", 0.5186, 0.4982, 0.4793], ["O", 0.649, 0.214, 0.71], ["O", 0.6244, 0.8801, 0.4751], ["Ti", 0.1209, 0.5691, 0.7207], ["O", 0.662, 0.0048, 0.8511], ["O", 0.9192, 0.0817, 0.649], ["O", 0.8757, 0.8759, 0.4577], ["O", 0.1466, 0.9699, 0.6709], ["O", 0.9514, 0.6884, 0.9541], ["O", 0.6757, 0.0387, 0.515], ["B", 0.1826, 0.2517, 0.676], ["Ti", 0.1542, 0.3114, 0.5906], ["O", 0.0168, 0.5371, 0.6825], ["O", 0.5929, 0.0698, 0.4531], ["O", 0.8669, 0.3168, 0.6422], ["B", 0.4289, 0.7679, 0.9161], ["O", 0.5157, 0.2509, 0.9457], ["O", 0.8047, 0.1578, 0.5737], ["O", 0.4589, 0.1475, 0.7043], ["O", 0.3399, 0.0078, 0.5231], ["O", 0.7691, 0.2511, 0.4893], ["O", 0.124, 0.6041, 0.4507], ["O", 0.3799, 0.3773, 0.455], ["Ti", 0.5225, 0.7771, 0.6249], ["O", 0.4273, 0.7089, 0.9511], ["O", 0.9794, 0.2163, 0.5114], ["Ti", 0.944, 0.143, 0.9066], ["O", 0.7619, 0.3681, 0.9234], ["O", 0.4796, 0.5888, 0.7425], ["B", 0.6434, 0.6233, 0.5688], ["B", 0.376, 0.2873, 0.5413], ["O", 0.6177, 0.6778, 0.6037], ["B", 0.8741, 0.9135, 0.4967], ["O", 0.329, 0.2606, 0.7805], ["B", 0.4493, 0.3987, 0.6783], ["O", 0.3454, 0.648, 0.4746], ["Ti", 0.7967, 0.1317, 0.5221], ["O", 0.1457, 0.0786, 0.4421], ["O", 0.9258, 0.7353, 0.6047], ["B", 0.9031, 0.0615, 0.6874], ["Ti", 0.2269, 0.1104, 0.8714], ["O", 0.8957, 0.1489, 0.9563], ["O", 0.2536, 0.6223, 0.7029], ["O", 0.4607, 0.7264, 0.6706], ["O", 0.8598, 0.6589, 0.6929], ["Ti", 0.0993, 0.4139, 0.9099], ["N", 0.1924, 0.2118, 0.7125], ["O", 0.4699, 0.9075, 0.7325], ["O", 0.8192, 0.4175, 0.5869], ["B", 0.3381, 0.2864, 0.8186], ["Ti", 0.8732, 0.7276, 0.556], ["O", 0.1137, 0.45, 0.5701], ["O", 0.8431, 0.5166, 0.6467], ["O", 0.521, 0.3123, 0.671], ["O", 0.4342, 0.1897, 0.5327], ["Ti", 0.8768, 0.8085, 0.6996], ["B", 0.4331, 0.4154, 0.4879], ["O", 0.8663, 0.897, 0.9664], ["O", 0.8119, 0.5605, 0.8767], ["B", 0.6764, 0.9438, 0.6634], ["O", 0.0336, 0.2157, 0.588], ["O", 0.5239, 0.8171, 0.9012], ["O", 0.9096, 0.8106, 0.7539], ["O", 0.6286, 0.1308, 0.9827], ["O", 0.0152, 0.8139, 0.6679], ["O", 0.1873, 0.6559, 0.9803], ["O", 0.1479, 0.0378, 0.8345], ["Ti", 0.985, 0.9755, 0.7655], ["B", 0.2382, 0.9061, 0.6555], ["B", 0.9867, 0.6555, 0.9178], ["O", 0.0424, 0.5544, 0.9124], ["B", 0.588, 0.4922, 0.8276], ["O", 0.8885, 0.3876, 0.977], ["Ti", 0.9208, 0.3527, 0.4928], ["O", 0.6005, 0.6858, 0.4802], ["B", 0.7127, 0.1966, 0.8839], ["B", 0.9598, 0.7148, 0.7717], ["O", 0.3425, 0.9528, 0.6626], ["Ti", 0.2501, 0.7787, 0.9525], ["O", 0.2192, 0.8076, 0.6384], ["B", 0.569, 0.792, 0.4939], ["O", 0.16, 0.8456, 0.4872], ["O", 0.3756, 0.414, 0.8984], ["Ti", 0.1268, 0.7635, 0.5339], ["O", 0.0788, 0.0967, 0.7563], ["Ti", 0.083, 0.7645, 0.6125], ["Ti", 0.3861, 0.0129, 0.7087], ["O", 0.6248, 0.719, 0.7584], ["O", 0.672, 0.1434, 0.9168], ["O", 0.387, 0.3823, 0.9875], ["N", 0.1121, 0.1758, 0.9058], ["Ti", 0.9659, 0.8635, 0.9281], ["N", 0.5602, 0.5883, 0.5426], ["O", 0.5861, 0.5052, 0.8673], ["O", 0.8263, 0.8521, 0.5254], ["O", 0.8213, 0.1732, 0.8723], ["B", 0.1755, 0.1085, 0.736], ["B", 0.5609, 0.5878, 0.5035], ["O", 0.6721, 0.0582, 0.6697], ["B", 0.868, 0.3631, 0.9383], ["O", 0.1154, 0.8581, 0.9486], ["B", 0.8431, 0.4192, 0.6258], ["B", 0.294, 0.6456, 0.5087], ["O", 0.0538, 0.4476, 0.4845], ["O", 0.4264, 0.8095, 0.5855], ["O", 0.2096, 0.847, 0.8446]]}, "structure_after_r2scan": {"lattice_angstrom": [[11.81, 0.0, 0.0], [0.0, 11.81, 0.0], [0.0, 0.0, 34.425]], "sites_fractional": [["In", 0.9982, 0.0018, 0.4303], ["In", 0.2645, 0.2282, 0.4338], ["In", 0.0136, 0.4997, 0.4188], ["In", 0.2449, 0.7522, 0.4356], ["In", 0.4731, 0.9838, 0.4194], ["In", 0.7572, 0.2695, 0.4279], ["In", 0.4571, 0.5119, 0.4239], ["In", 0.7546, 0.7662, 0.4323], ["P", 0.1408, 0.3594, 0.3866], ["P", 0.3736, 0.1293, 0.3799], ["P", 0.1156, 0.8674, 0.3873], ["P", 0.356, 0.6404, 0.3807], ["P", 0.6147, 0.3851, 0.3893], ["P", 0.8683, 0.1248, 0.3877], ["P", 0.6231, 0.8662, 0.3837], ["P", 0.8684, 0.6278, 0.3882], ["In", 0.0003, 0.2465, 0.3444], ["In", 0.2411, 0.9937, 0.3444], ["In", 0.9965, 0.749, 0.3433], ["In", 0.247, 0.4945, 0.3418], ["In", 0.5049, 0.2543, 0.3426], ["In", 0.7479, 0.9984, 0.3433], ["In", 0.4992, 0.7471, 0.3406], ["In", 0.7467, 0.4991, 0.3442], ["P", 0.125, 0.125, 0.3002], ["P", 0.375, 0.375, 0.3002], ["P", 0.125, 0.625, 0.3002], ["P", 0.375, 0.875, 0.3002], ["P", 0.625, 0.125, 0.3002], ["P", 0.875, 0.375, 0.3002], ["P", 0.625, 0.625, 0.3002], ["P", 0.875, 0.875, 0.3002], ["In", 0.0, 0.0, 0.2573], ["In", 0.25, 0.25, 0.2573], ["In", 0.0, 0.5, 0.2573], ["In", 0.25, 0.75, 0.2573], ["In", 0.5, 0.0, 0.2573], ["In", 0.75, 0.25, 0.2573], ["In", 0.5, 0.5, 0.2573], ["In", 0.75, 0.75, 0.2573], ["P", 0.125, 0.375, 0.2144], ["P", 0.375, 0.125, 0.2144], ["P", 0.125, 0.875, 0.2144], ["P", 0.375, 0.625, 0.2144], ["P", 0.625, 0.375, 0.2144], ["P", 0.875, 0.125, 0.2144], ["P", 0.625, 0.875, 0.2144], ["P", 0.875, 0.625, 0.2144], ["In", 0.0, 0.25, 0.1715], ["In", 0.25, 0.0, 0.1715], ["In", 0.0, 0.75, 0.1715], ["In", 0.25, 0.5, 0.1715], ["In", 0.5, 0.25, 0.1715], ["In", 0.75, 0.0, 0.1715], ["In", 0.5, 0.75, 0.1715], ["In", 0.75, 0.5, 0.1715], ["P", 0.125, 0.125, 0.1286], ["P", 0.375, 0.375, 0.1286], ["P", 0.125, 0.625, 0.1286], ["P", 0.375, 0.875, 0.1286], ["P", 0.625, 0.125, 0.1286], ["P", 0.875, 0.375, 0.1286], ["P", 0.625, 0.625, 0.1286], ["P", 0.875, 0.875, 0.1286], ["In", 0.9957, 0.0016, 0.0881], ["In", 0.2461, 0.2551, 0.0862], ["In", 0.0001, 0.4968, 0.0864], ["In", 0.2524, 0.7489, 0.0867], ["In", 0.5078, 0.9933, 0.085], ["In", 0.7492, 0.2534, 0.0866], ["In", 0.5015, 0.502, 0.0862], ["In", 0.7455, 0.7553, 0.0835], ["P", 0.1206, 0.3745, 0.0411], ["P", 0.3788, 0.1285, 0.0465], ["P", 0.1213, 0.879, 0.0466], ["P", 0.3774, 0.6247, 0.044], ["P", 0.6406, 0.3908, 0.0427], ["P", 0.8757, 0.1276, 0.0459], ["P", 0.6362, 0.8874, 0.0357], ["P", 0.8793, 0.6252, 0.0437], ["In", 0.9953, 0.2416, 0.9991], ["In", 0.2404, 0.0149, 0.0075], ["In", 0.0346, 0.7253, 0.0055], ["In", 0.2525, 0.498, 0.0001], ["In", 0.5111, 0.2559, 0.0103], ["In", 0.7793, 0.0312, 0.9893], ["In", 0.4797, 0.7751, 0.0036], ["In", 0.7694, 0.5063, 0.9953], ["O", 0.9312, 0.6823, 0.803], ["O", 0.9045, 0.0411, 0.7994], ["Ti", 0.8614, 0.6865, 0.8503], ["O", 0.3068, 0.273, 0.566], ["N", 0.9582, 0.7411, 0.8885], ["B", 0.1776, 0.5505, 0.5577], ["Ti", 0.7538, 0.06, 0.8102], ["O", 0.1339, 0.0582, 0.519], ["O", 0.2838, 0.0396, 0.7392], ["B", 0.3139, 0.425, 0.8666], ["O", 0.2974, 0.184, 0.9349], ["O", 0.5153, 0.8052, 0.5218], ["Ti", 0.2762, 0.3434, 0.7379], ["B", 0.5532, 0.2361, 0.6913], ["Ti", 0.9194, 0.1941, 0.6104], ["O", 0.1742, 0.6461, 0.5801], ["B", 0.6093, 0.1777, 0.9446], ["Ti", 0.2386, 0.9898, 0.4835], ["O", 0.7026, 0.9675, 0.7719], ["Ti", 0.6119, 0.8597, 0.8569], ["O", 0.9019, 0.3736, 0.4409], ["O", 0.0574, 0.672, 0.7492], ["O", 0.5248, 0.8519, 0.8137], ["O", 0.0077, 0.6724, 0.5237], ["O", 0.1692, 0.4505, 0.742], ["O", 0.6933, 0.5652, 0.9455], ["B", 0.0313, 0.0946, 0.5097], ["B", 0.0603, 0.9311, 0.6788], ["B", 0.9202, 0.5802, 0.6689], ["O", 0.3097, 0.9838, 0.8851], ["B", 0.8351, 0.4982, 0.5549], ["O", 0.5787, 0.5768, 0.7998], ["Ti", 0.4165, 0.6211, 0.6915], ["O", 0.6942, 0.1985, 0.7985], ["B", 0.7272, 0.1424, 0.6943], ["N", 0.7946, 0.6114, 0.5592], ["O", 0.2002, 0.3985, 0.9478], ["N", 0.081, 0.8437, 0.5693], ["B", 0.4281, 0.7819, 0.5465], ["B", 0.1428, 0.5304, 0.4845], ["N", 0.9758, 0.9793, 0.705], ["B", 0.1808, 0.1649, 0.9394], ["O", 0.33, 0.7285, 0.5332], ["O", 0.8351, 0.129, 0.7076], ["O", 0.1412, 0.1387, 0.9765], ["O", 0.3329, 0.8789, 0.9846], ["O", 0.3398, 0.1336, 0.4788], ["Ti", 0.7058, 0.4962, 0.8993], ["O", 0.7597, 0.8885, 0.6827], ["O", 0.3624, 0.409, 0.8306], ["O", 0.6177, 0.3824, 0.8061], ["O", 0.8671, 0.4549, 0.5193], ["B", 0.6407, 0.9898, 0.482], ["O", 0.4407, 0.3654, 0.5259], ["O", 0.6244, 0.912, 0.6321], ["B", 0.3885, 0.0964, 0.5135], ["B", 0.2836, 0.8735, 0.8752], ["N", 0.9377, 0.0236, 0.4951], ["O", 0.7311, 0.7675, 0.8499], ["O", 0.4513, 0.5077, 0.6568], ["O", 0.9591, 0.9889, 0.8961], ["N", 0.209, 0.3194, 0.6437], ["B", 0.6535, 0.2825, 0.8217], ["O", 0.6466, 0.2639, 0.8613], ["O", 0.3272, 0.2185, 0.8471], ["O", 0.3878, 0.3976, 0.7086], ["Ti", 0.372, 0.3229, 0.9385], ["O", 0.1981, 0.43, 0.8683], ["B", 0.5677, 0.6277, 0.7645], ["O", 0.3377, 0.9056, 0.4455], ["B", 0.1585, 0.9267, 0.8221], ["Ti", 0.5913, 0.8642, 0.7662], ["N", 0.2156, 0.5698, 0.5164], ["N", 0.3211, 0.7846, 0.9007], ["O", 0.9673, 0.3288, 0.9129], ["O", 0.0975, 0.8914, 0.791], ["O", 0.5326, 0.4875, 0.4802], ["O", 0.6621, 0.2304, 0.7054], ["O", 0.6426, 0.8685, 0.4753], ["Ti", 0.1316, 0.5802, 0.7161], ["O", 0.6797, 0.9974, 0.8521], ["O", 0.9269, 0.0829, 0.6474], ["O", 0.8822, 0.8644, 0.4579], ["O", 0.1603, 0.981, 0.6709], ["O", 0.9531, 0.6959, 0.9542], ["O", 0.7042, 0.0297, 0.5116], ["B", 0.2027, 0.2563, 0.6745], ["Ti", 0.1783, 0.3122, 0.5917], ["O", 0.033, 0.5567, 0.6758], ["O", 0.5861, 0.0574, 0.4575], ["O", 0.8747, 0.3145, 0.6399], ["B", 0.4342, 0.7696, 0.9155], ["O", 0.5209, 0.2541, 0.9431], ["O", 0.8289, 0.1543, 0.57], ["O", 0.4733, 0.1595, 0.7018], ["O", 0.3564, 0.9888, 0.5213], ["O", 0.7881, 0.2495, 0.4875], ["O", 0.1349, 0.5949, 0.4511], ["O", 0.3856, 0.3745, 0.4575], ["Ti", 0.5437, 0.785, 0.6212], ["O", 0.4324, 0.7095, 0.9502], ["O", 0.9946, 0.2087, 0.511], ["Ti", 0.9496, 0.1392, 0.9044], ["O", 0.7701, 0.3638, 0.9189], ["O", 0.486, 0.5984, 0.7384], ["B", 0.6723, 0.6242, 0.567], ["B", 0.3992, 0.2689, 0.5432], ["O", 0.64, 0.6892, 0.5993], ["B", 0.8919, 0.9067, 0.4959], ["O", 0.3306, 0.2752, 0.7809], ["B", 0.455, 0.4072, 0.6757], ["O", 0.3603, 0.6428, 0.4706], ["Ti", 0.8198, 0.1283, 0.5185], ["O", 0.1568, 0.0802, 0.4438], ["O", 0.9533, 0.7038, 0.6092], ["B", 0.9121, 0.0675, 0.6864], ["Ti", 0.2361, 0.1121, 0.8697], ["O", 0.9005, 0.1475, 0.9537], ["O", 0.263, 0.6384, 0.6989], ["O", 0.4808, 0.7362, 0.6668], ["O", 0.8711, 0.6704, 0.6881], ["Ti", 0.1015, 0.4206, 0.9092], ["N", 0.209, 0.215, 0.7109], ["O", 0.4943, 0.9189, 0.7305], ["O", 0.8479, 0.4207, 0.5846], ["B", 0.3414, 0.2993, 0.8191], ["Ti", 0.9072, 0.7285, 0.5581], ["O", 0.1408, 0.4499, 0.5707], ["O", 0.8527, 0.5138, 0.6467], ["O", 0.5289, 0.324, 0.6666], ["O", 0.4514, 0.167, 0.5361], ["Ti", 0.8882, 0.8184, 0.6976], ["B", 0.4503, 0.4022, 0.4895], ["O", 0.8671, 0.9013, 0.9643], ["O", 0.822, 0.5499, 0.8707], ["B", 0.6891, 0.9556, 0.6605], ["O", 0.0558, 0.2186, 0.5896], ["O", 0.5297, 0.8173, 0.8999], ["O", 0.9204, 0.8183, 0.7519], ["O", 0.6305, 0.1339, 0.981], ["O", 0.0257, 0.8277, 0.665], ["O", 0.1892, 0.6577, 0.9789], ["O", 0.1585, 0.0396, 0.8326], ["Ti", 0.9994, 0.9839, 0.7643], ["B", 0.2511, 0.9179, 0.6549], ["B", 0.9842, 0.6584, 0.9181], ["O", 0.0392, 0.5573, 0.9134], ["B", 0.5931, 0.4853, 0.8233], ["O", 0.8912, 0.3841, 0.9741], ["Ti", 0.9408, 0.3502, 0.4922], ["O", 0.616, 0.674, 0.479], ["B", 0.718, 0.195, 0.8821], ["B", 0.9717, 0.7229, 0.7692], ["O", 0.3563, 0.963, 0.6622], ["Ti", 0.2525, 0.7819, 0.9517], ["O", 0.2316, 0.8219, 0.6361], ["B", 0.5873, 0.7802, 0.4936], ["O", 0.1664, 0.8405, 0.4863], ["O", 0.3792, 0.4241, 0.8994], ["Ti", 0.1393, 0.7554, 0.5326], ["O", 0.0983, 0.1001, 0.7552], ["Ti", 0.0987, 0.7581, 0.6129], ["Ti", 0.4057, 0.023, 0.7075], ["O", 0.6359, 0.72, 0.7565], ["O", 0.6784, 0.144, 0.9156], ["O", 0.389, 0.3804, 0.9866], ["N", 0.1173, 0.1666, 0.9043], ["Ti", 0.9675, 0.8653, 0.9272], ["N", 0.5941, 0.574, 0.5422], ["O", 0.5925, 0.5005, 0.8629], ["O", 0.8559, 0.8525, 0.5279], ["O", 0.8257, 0.1712, 0.8697], ["B", 0.1952, 0.113, 0.735], ["B", 0.5836, 0.5748, 0.5038], ["O", 0.6797, 0.069, 0.6678], ["B", 0.8745, 0.359, 0.9352], ["O", 0.1202, 0.8619, 0.9461], ["B", 0.8584, 0.4197, 0.6244], ["B", 0.3121, 0.6422, 0.5057], ["O", 0.0787, 0.4332, 0.4856], ["O", 0.4362, 0.8083, 0.5842], ["O", 0.218, 0.8488, 0.8435]]}, "definitions": "The barrier for holes is the channel's valence edge less the insulator's, and that for electrons is the insulator's conduction edge less the channel's. By our own rule, the glass's valence edge passes over one filled level for every 20 anions, which in oxides usually puts it 0.2 to 0.7 eV under the highest, and with nitrogen can put it further. Its conduction edge passes over up to as many empty levels that are spread over fewer than ten atoms.", "run_times": ["r²SCAN and HSE06 on the channel's crystal in our DFT code (8 atoms): 28 s on 16 vCPUs (AMD EPYC).", "melt, quench and vibrations of the glass with PET-MAD, 6 runs (118 atoms): 1,337 to 2,561 s each on 4 vCPUs (AMD EPYC, Intel Xeon).", "r²SCAN relaxation of the glass in our DFT code, 6 runs (118 atoms): 423 to 1,026 s each on 16 vCPUs (AMD EPYC, Intel Xeon).", "levels of the glass in our DFT code, once with HSE06 and twice with dielectric-dependent PBE0, 6 runs (118 atoms): 294 to 524 s each on 16 vCPUs (AMD EPYC, Intel Xeon).", "melt and quench of the insulator on the channel with PET-MAD, 10 runs (270 atoms): 681 to 2,494 s each on 16 vCPUs (AMD EPYC, Intel Xeon).", "r²SCAN relaxation of the stack in our DFT code, 10 runs (270 atoms): 243 to 855 s each on 16 vCPUs (AMD EPYC, Intel Xeon)."]}